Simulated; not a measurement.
{"formula": "Y2HfO5", "space_group": "Pnma", "property": "spin–orbit splittings at the band edges", "method": {"name": "r²SCAN with spin–orbit coupling", "program": "dft", "known_error": "In our tests on 11 semiconductors with no atom heavier than tellurium, r²SCAN's split-off energies were typically 5% under the measured ones (in Carrier and Wei, arXiv:cond-mat/0403409), while its gaps are usually too narrow, and its spin splittings have had only one test against measurement (Sakano et al., arXiv:1205.3005)."}, "notes": ["The bands, and so the gap, were made self-consistent with spin–orbit coupling, with no atom moved.", "The crystal has an inversion, which with time reversal keeps every level twofold, so no band's spins are split.", "The remaining notes are on the crystal's structure and ground state.", "The gap in r²SCAN is typically 20 to 30% too narrow, by our tests."], "caution": "The crystal's structure or ground state is in some doubt; see the notes after the results.", "values": {"r²SCAN_gap_without_the_coupling_eV": 4.29, "r²SCAN_gap_with_the_coupling_eV": 4.3, "valence_top_at": "Γ", "conduction_bottom_at": "Γ", "valence_spin_splitting_meV": 0, "valence_spin_splitting_coefficient_α_eV_Å": 0, "conduction_spin_splitting_meV": 0, "conduction_spin_splitting_coefficient_α_eV_Å": 0}, "structure": {"cell": {"a": 7.484, "b": 3.73, "c": 15.696}, "sites": [["Y", "4c", 0.0967, 0.25, 0.0887], ["Y", "4c", 0.1374, 0.25, 0.7406], ["Hf", "4c", 0.1266, 0.25, 0.4285], ["O", "4c", 0.3033, 0.25, 0.3309], ["O", "4c", 0.3591, 0.25, 0.5041], ["O", "4c", 0.4077, 0.25, 0.1545], ["O", "4c", 0.3986, 0.25, 0.6795], ["O", "4c", 0.4051, 0.25, 0.9688]], "relaxed_in": "r²SCAN", "starting_structure": "a calculated one from the Materials Project"}, "ground_state": {"method": "r²SCAN", "program": "dft", "energy_above_hull_meV_per_atom": 33, "magnetic_order": "none"}, "notes_on_the_results": {"notes": ["Without the coupling, neither edge is a threefold level that lies clear of the other bands, so no split-off energy is given.", "The remaining notes are on the crystal's structure and ground state.", "Learned potentials relaxed some other structures of this formula and put them higher, and DFT didn't calculate them, so one may still be lower."]}, "run_times": {"this_property": ["r²SCAN+SOC single point with band energies (32 atoms, 24 k-points, with a search for the band edges over many further k-points): 68 s on 16 vCPUs (AMD EPYC)."]}}